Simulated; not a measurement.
{"formula": "C2H3ClCu2N4S", "space_group": "C2/c", "property": "Bader charges", "method": {"name": "r²SCAN+rVV10, with Bader's analysis of the density", "program": "our DFT code", "known_error": "In our tests on over 100 crystals, our DFT code's and VASP's mean charges of an element differed by 0.01 e in the median, and by about 0.3 e at most, in perchlorates, where our DFT code's match a calculation with all the electrons."}, "notes": ["Sites are numbered by element in the order of the structure's list, and are given only where an element's atoms differ by 0.05 e or more.", "A Bader charge is not an oxidation state: in a salt it's usually smaller, and in an alloy it also counts how the atoms share the space.", "Our own script averages the atoms' charges, and gives any maximum of the density on a bond between two like atoms of a non-metal or metalloid to those atoms.", "The remaining notes are on the crystal's structure and ground state.", "r²SCAN+rVV10 puts Cu's and Ag's filled d levels too high, so such a compound's gap is typically 0.6 to 1.1 eV too narrow, and can close."], "structure": {"cell": {"a": 11.388, "b": 6.917, "c": 17.15, "beta": 102.66}, "sites": [["Cu", "8f", 0.1365, 0.118, 0.0025], ["Cu", "8f", 0.1363, 0.2768, 0.8099], ["C", "8f", 0.0986, 0.3307, 0.4004], ["C", "8f", 0.1901, 0.1318, 0.6505], ["N", "8f", 0.009, 0.2028, 0.6521], ["N", "8f", 0.0116, 0.1477, 0.5793], ["N", "8f", 0.12, 0.1952, 0.6982], ["N", "8f", 0.1251, 0.0963, 0.5767], ["H", "8f", 0.0011, 0.3455, 0.3816], ["H", "8f", 0.1232, 0.1807, 0.4149], ["H", "8f", 0.1324, 0.4252, 0.4511], ["S", "8f", 0.156, 0.4021, 0.3143], ["Cl", "8f", 0.2212, 0.3709, 0.087]], "relaxed_in": "r²SCAN+rVV10", "starting_structure": "a measured one from the Crystallography Open Database"}, "values": {"mean_charges_e": {"Cu": 0.71, "C": 0.37, "N": -0.48, "H": 0.09, "S": 0.16, "Cl": -0.67}, "charges_of_unlike_sites_e": {"C1": -0.16, "C2": 0.9, "N1": -0.2, "N2": -0.2, "N3": -0.76, "N4": -0.75}, "mean_basin_volumes_Å3": {"Cu": 13.7, "C": 9.2, "N": 11.6, "H": 5.9, "S": 23.4, "Cl": 28.3}}, "ground_state": {"method": "r²SCAN+rVV10", "program": "our DFT code", "energy_above_hull_meV_per_atom": 311, "magnetic_order": "none"}, "run_times": {"this_property": ["Our DFT code, r²SCAN+rVV10 single point with Bader charges (52 atoms, 72 k-points): 41 s on 16 vCPUs (AMD EPYC)."]}}